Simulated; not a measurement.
{"material": "amorphous Ge₂₈Sb₅Se₄₃Te₂₄", "family": "infrared chalcogenide glasses", "design": {"base": "Se", "second": "Te", "second_percent": 24, "third": "Ge", "third_percent": 28, "fourth": "Sb", "fourth_percent": 5}, "nominal_atomic_percent": {"Ge": 28.0, "Sb": 5.0, "Se": 43.0, "Te": 24.0}, "method": "One cell of this glass, which learned potentials quenched from the melt and DFT then relaxed. One cell's values scatter about the glass's. The melts were cooled under a load, which was chosen to bring six trial glasses near their measured densities. So fast a quench leaves more disorder than a real glass has, and the composition may really crystallise or unmix. VASP then calculated the cells in r²SCAN+rVV10 at one k-point, without spin. A learned potential proposes how the ions follow a strain or a field, and directions in which it slides are pinned. That can leave one cell's modulus a fifth too high. The moduli are Voigt's averages, an upper bound. Neighbours are counted within 0.4 Å of the sum of their covalent radii but not across four-membered rings, and their means are over the atoms. The mean bond length averages each kind of bond's median. The formation energy is from the elements' crystals and molecules, with no correction. The electrons' responses are plain r²SCAN's. The spectrum is of independent electrons on a finer mesh, with the empty bands raised by HSE06's shift. Tauc's line is fitted where α is 100,000 to 400,000 per cm. The index is at 1550 nm, from that spectrum alone. The index leaves out the defects' absorption, below the Tauc gap or under 0.25 eV in r²SCAN. A nearly gapless cell's index can be a fifth from the others'.", "check_against_measurements": {"summary": "Against measurements on chalcogenide films and glasses, this method's mean error, and its root-mean-square error in a change, were: density 3% low and 4% (32 cases, and 1 with no value); Young's modulus 14% low and 20% (32 cases); index 7% high and 11% (18 cases); dielectric constant κ 4% high and 24% (8 cases, and 2 with no value); Tauc gap 22% low and 29% (27 cases). Over amorphous materials of all sorts, they were 1% high and 2% for 50 bond lengths, and 1% high and 13% for 53 coordination numbers. Between like materials the Tauc gap did no better than predicting no change. There were too few cases to judge dielectric constant κ. No formation energy or thermal conductivity was compared.", "properties": {"density": {"bar": "met", "least_change_taken_as_resolved": "10%"}, "Young's modulus": {"bar": "missed, with an error in a change of 20%, against a bar of 13% and 44% for predicting no change", "least_change_taken_as_resolved": "22%"}, "refractive index": {"bar": "missed, with an error in a change of 11%, against a bar of 3.5% and 22% for predicting no change", "least_change_taken_as_resolved": "13%"}, "mean bond length": {"bar": "missed, with an error in a change of 2.7% among films, against a bar of 2% and 22% for predicting no change", "least_change_taken_as_resolved": "4%"}, "mean coordination number": {"bar": "missed, with an error in a change of 13% (15% among films), against a bar of 10% and 69% for predicting no change", "least_change_taken_as_resolved": "17%"}}, "failed": {"Tauc gap, between like materials": "an error in a change of 29%, against a bar of 9% and 24% for predicting no change"}}, "atoms_in_the_cell": {"Ge": 28, "Sb": 6, "Se": 43, "Te": 24}, "density_g_per_cm3": 4.805, "youngs_modulus_gpa": 18.449, "mean_coordination": 2.594, "mean_bond_length_angstrom": 2.503, "formation_energy_ev_per_atom": -0.114, "static_dielectric_constant": 16.56, "refractive_index": 3.119, "tauc_gap_ev": 1.098, "bulk_modulus_gpa": 15.79, "shear_modulus_gpa": 7.067, "electronic_dielectric_constant": 9.895, "hse06_gap_between_levels_at_gamma_ev": 0.588, "failures": [], "structure_from_the_learned_potential": {"cubic_cell_side_angstrom": 14.692, "positions_angstrom": {"Ge": [[5.599, 2.131, 13.1], [3.154, 5.75, 4.434], [3.568, 3.979, 10.589], [11.614, 14.184, 14.566], [0.327, 8.97, 10.275], [1.289, 10.672, 0.968], [4.015, 9.103, 2.725], [3.485, 4.298, 1.477], [2.066, 11.387, 12.605], [12.392, 4.822, 0.175], [14.655, 14.117, 10.42], [13.494, 7.955, 7.149], [5.972, 11.772, 0.915], [14.568, 4.702, 5.929], [13.143, 11.621, 8.344], [8.848, 13.784, 3.329], [9.851, 2.239, 1.26], [11.508, 5.099, 7.726], [14.106, 12.712, 12.556], [5.516, 7.184, 10.113], [7.544, 6.758, 12.4], [6.755, 7.546, 4.692], [5.125, 13.744, 14.13], [2.89, 13.094, 3.048], [11.252, 14.292, 10.159], [6.551, 3.946, 14.534], [9.465, 2.228, 8.375], [7.116, 9.55, 7.799]], "Sb": [[12.274, 7.343, 12.42], [10.006, 10.367, 2.315], [7.705, 13.338, 6.889], [2.957, 1.345, 5.914], [8.715, 6.868, 2.007], [9.114, 2.932, 5.255]], "Se": [[7.508, 3.01, 7.329], [8.45, 4.78, 13.388], [7.765, 6.461, 10.044], [7.135, 8.969, 2.816], [10.79, 4.356, 1.933], [11.169, 12.913, 8.208], [10.718, 1.352, 6.595], [6.39, 11.172, 6.245], [12.517, 7.192, 0.329], [12.979, 10.212, 10.263], [5.566, 2.726, 10.805], [5.091, 9.22, 8.971], [7.986, 7.639, 6.696], [0.869, 7.837, 8.253], [2.137, 5.105, 6.5], [2.088, 0.537, 10.676], [13.643, 4.116, 8.009], [10.531, 5.11, 5.605], [4.367, 7.875, 5.103], [2.823, 9.617, 14.252], [5.351, 5.765, 0.721], [4.438, 3.914, 3.852], [10.649, 0.666, 2.905], [8.944, 10.033, 9.232], [11.621, 7.354, 8.488], [2.28, 10.232, 10.485], [14.023, 14.624, 14.034], [9.102, 0.671, 10.124], [3.795, 1.082, 14.252], [3.93, 5.782, 9.074], [4.812, 11.626, 3.212], [7.097, 14.637, 4.688], [10.649, 1.711, 13.824], [7.403, 5.463, 3.805], [8.202, 12.945, 1.224], [10.36, 4.098, 9.52], [13.723, 6.759, 5.097], [1.833, 12.984, 0.93], [0.164, 7.565, 12.156], [14.3, 2.915, 4.384], [13.004, 1.167, 10.094], [5.162, 7.045, 12.462], [0.393, 12.949, 8.328]], "Te": [[10.817, 7.974, 3.546], [1.904, 2.571, 9.122], [7.272, 0.154, 13.087], [13.016, 10.288, 6.116], [2.564, 4.67, 12.883], [13.573, 10.503, 14.634], [3.427, 0.903, 3.163], [6.647, 10.612, 12.593], [7.897, 11.947, 10.501], [1.316, 9.697, 3.439], [12.521, 11.68, 2.217], [0.615, 2.621, 13.079], [0.13, 0.959, 5.984], [10.137, 11.948, 4.661], [3.553, 13.491, 6.924], [11.928, 4.532, 12.351], [5.615, 14.568, 8.366], [11.264, 12.685, 12.203], [1.816, 6.37, 2.352], [14.497, 3.392, 0.842], [4.306, 12.644, 11.892], [7.333, 2.431, 1.828], [8.77, 8.82, 13.421], [1.047, 12.221, 4.665]]}}, "structure_relaxed_by_dft": {"cubic_cell_side_angstrom": 14.717, "positions_angstrom": {"Ge": [[5.493, 2.182, 13.168], [3.189, 5.688, 4.522], [3.578, 3.958, 10.519], [11.572, 14.33, 14.6], [0.332, 9.073, 10.307], [1.354, 10.67, 0.918], [4.239, 9.056, 2.661], [3.43, 4.143, 1.605], [2.068, 11.536, 12.524], [12.452, 5.04, 0.23], [14.681, 14.128, 10.449], [13.493, 7.896, 7.244], [6.052, 11.706, 0.858], [14.588, 4.662, 5.922], [13.127, 11.625, 8.336], [8.906, 13.838, 3.169], [9.851, 2.358, 1.181], [11.524, 5.032, 7.799], [14.066, 12.822, 12.609], [5.595, 7.124, 10.064], [7.542, 6.76, 12.432], [6.807, 7.509, 4.703], [5.112, 13.813, 14.25], [2.878, 12.932, 3.218], [11.235, 14.282, 10.141], [6.423, 4.019, 14.565], [9.488, 2.168, 8.336], [7.115, 9.56, 7.79]], "Sb": [[12.319, 7.742, 12.703], [10.167, 10.392, 2.298], [7.751, 13.284, 6.704], [2.91, 1.249, 6.04], [8.867, 6.886, 2.04], [9.169, 2.918, 5.209]], "Se": [[7.562, 3.028, 7.29], [8.4, 4.808, 13.502], [7.874, 6.48, 10.087], [7.172, 8.974, 2.852], [10.846, 4.43, 1.965], [11.164, 12.923, 8.187], [10.73, 1.288, 6.542], [6.315, 11.151, 6.229], [12.69, 7.406, 0.546], [12.972, 10.261, 10.276], [5.459, 2.557, 10.824], [5.086, 9.149, 8.93], [8.027, 7.641, 6.72], [0.848, 7.803, 8.359], [2.121, 5.06, 6.568], [2.127, 0.452, 10.669], [13.672, 4.06, 8.01], [10.5, 5.127, 5.696], [4.408, 7.853, 5.092], [2.941, 9.799, 14.171], [5.151, 5.77, 0.75], [4.515, 3.868, 3.953], [10.671, 0.766, 2.808], [8.918, 10.149, 9.209], [11.617, 7.284, 8.589], [2.3, 10.329, 10.44], [14.033, 14.708, 14.041], [9.079, 0.599, 10.085], [3.739, 1.122, 14.377], [4.119, 5.668, 8.942], [4.863, 11.535, 3.212], [7.121, 14.612, 4.536], [10.712, 1.859, 13.781], [7.456, 5.446, 3.737], [8.304, 12.89, 1.089], [10.479, 3.9, 9.593], [13.76, 6.759, 5.155], [1.707, 12.996, 1.148], [0.181, 7.8, 12.283], [14.351, 2.87, 4.362], [13.004, 1.131, 10.132], [5.155, 7.014, 12.403], [0.366, 12.941, 8.373]], "Te": [[10.807, 8.06, 3.741], [1.82, 2.543, 9.174], [7.25, 0.263, 13.212], [12.963, 10.214, 6.164], [2.6, 4.725, 12.789], [13.66, 10.577, 14.52], [3.395, 0.72, 3.298], [6.587, 10.614, 12.598], [7.829, 12.012, 10.546], [1.35, 9.49, 3.311], [12.648, 11.753, 2.106], [0.453, 2.882, 12.84], [0.05, 0.95, 6.007], [10.205, 12.069, 4.583], [3.547, 13.422, 7.064], [11.815, 4.975, 12.456], [5.723, 14.682, 8.138], [11.243, 12.713, 12.23], [1.679, 6.112, 2.505], [14.552, 3.493, 0.676], [4.309, 12.843, 11.905], [7.334, 2.492, 1.799], [8.665, 8.866, 13.495], [1.177, 11.812, 4.844]]}}, "run_times": ["melt and quench on a learned NEP in LAMMPS, and an anneal on PET-MAD-S 1.6, 6 runs (99 to 101 atoms): 776 to 951 s each on 4 vCPUs (AMD EPYC).", "r²SCAN+rVV10 relaxation in VASP, 6 runs (99 to 101 atoms): 464 to 2,030 s each on 16 vCPUs (AMD EPYC, Intel Xeon).", "r²SCAN response to a field in VASP, 4 runs (99 to 101 atoms): 1,274 to 2,833 s each on 16 vCPUs (AMD EPYC, Intel Xeon).", "r²SCAN+rVV10 force constants in VASP, 4 runs (99 to 101 atoms): 488 to 837 s each on 16 vCPUs (AMD EPYC).", "r²SCAN+rVV10 elastic constants in VASP, 6 runs (99 to 101 atoms): 639 to 1,418 s each on 16 vCPUs (AMD EPYC, Intel Xeon).", "HSE06 levels in VASP, 4 runs (99 to 101 atoms): 141 to 250 s each on 16 vCPUs (AMD EPYC, Intel Xeon).", "r²SCAN optical spectrum in VASP, 4 runs (99 to 101 atoms): 428 to 678 s each on 16 vCPUs (AMD EPYC, Intel Xeon)."]}